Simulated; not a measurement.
{"formula": "Ni3In", "space_group": "Pm-3m", "property": "surface energy and work function", "of": {"face": "(1 0 0)", "terminations": ["NiIn, with 2 Ni at 1.85 Å beneath it as cut", "2 Ni, with NiIn at 1.85 Å beneath it as cut"]}, "method": {"name": "r²SCAN on a slab", "program": "dft", "known_error": "In our r²SCAN tests on four faces of Fe and Ni, work functions were 0.25 to 1.0 eV too low, and Fe's mean surface energy matched measurement; other magnets' are untested."}, "notes": ["The slab was started in the crystal's magnetic order, and no other was tried at the face.", "The surface stress is rough: in our test on one face of a metal, it went from 0.8 to 1.9 N/m with the mesh and the thickness.", "The moments are sizes, for each element's outermost atoms, however deep those lie. Each is within a sphere whose radius is about 0.4 of its atom's shortest bond, so a change in that bond at the face changes the value by that alone.", "The cut breaks 29.2 Ni–In (2.62 Å) and 29.2 Ni–Ni (2.62 Å) bonds per nm², for the two new faces together.", "The slab's two sides differ, so its energy and stress are their means, and any pair of numbers is in the order of the terminations.", "The slab is bare and stoichiometric. A learned potential (PET-OMat) chose its cut and starting positions, from which r²SCAN relaxed it, with its middle held. A reconstruction may have been missed, and no other thickness was tried.", "The remaining notes are on the crystal's structure and ground state.", "A real form can lie above another if it is made at high pressure or temperature. DFT can also misrank two forms, as r²SCAN puts rutile above anatase, and hcp Co above bcc.", "r²SCAN can give a metal moments that are too large, or that the real one lacks, and can choose the wrong order."], "caution": "The crystal's structure or ground state is in some doubt; see the notes after the results.", "structure": {"cell": {"a": 3.699}, "sites": [["Ni", "3c", 0, 0.5, 0.5], ["In", "1a", 0, 0, 0]], "relaxed_in": "r²SCAN", "starting_structure": "a calculated one from the Materials Project", "slab": {"atoms": 12, "thickness_A": 11.1, "surface_cell": {"a": 3.7, "b": 3.7, "gamma": 90.0}}}, "values": {"mean_surface_energy_J_per_m2": 1.81, "work_function_eV": [4.21, 4.66], "mean_tensile_surface_stress_averaged_over_directions_N_per_m": 1.7, "outer_atoms_move_out_from_slab_middle_A": [{"Ni": -0.29, "In": 0.09}, {"Ni": -0.06}], "moment_within_spheres_of_topmost_atoms_μB": [{"Ni": 0.02}, {"Ni": 0.65}], "their_moment_within_spheres_in_the_crystal_μB": [{"Ni": 0.36}, {"Ni": 0.36}]}, "ground_state": {"method": "r²SCAN", "program": "dft", "energy_above_hull_meV_per_atom": 71, "magnetic_order": "ferromagnetic"}, "notes_on_the_results": {"notes": ["The remaining notes are on the crystal's structure and ground state.", "Another structure of this formula, one from the Materials Project in space group P6_3/mmc, lies 20 meV per atom below the crystal."]}, "run_times": {"this_property": ["The learned potential PET-OMat, first guess at the structure, which DFT may not use (4 atoms): 8 s on 4 vCPUs (AMD EPYC).", "The learned potential PET-OMat, screening and relaxations of candidate slabs, 3 runs (at most 96 atoms): from 22 s (1 face) to 77 s (8 faces) on 16 vCPUs, summing to 2.2 min.", "r²SCAN relaxation in a fixed cell, 4 runs (spin-polarised, cell with vacuum): from 21 s (20 atoms, 49 k-points, 5 steps) to 55 s (32 atoms, 35 k-points, 4 steps) on 16 vCPUs, summing to 2.2 min.", "r²SCAN single point, 5 runs (spin-polarised): from 20 s (12 atoms, 225 k-points, cell with vacuum) to 1.7 min (32 atoms, 88 k-points, cell with vacuum) on 16 vCPUs, summing to 3.8 min.", "r²SCAN single point, 3 runs (4 atoms, spin-polarised): from 21 s (4,050 k-points) to 72 s (4,125 k-points) on 4 vCPUs (AMD EPYC), summing to 2.4 min.", "Together these used 2.4 vCPU-hours.", "These runs were for 4 cuts of its faces together."]}}